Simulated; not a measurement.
{"material": "amorphous Y₃₉Hf₃₈La₂₃ oxynitride with 45% N", "nominal_atomic_percent": {"Hf": 15.97, "La": 9.67, "N": 26.09, "O": 31.89, "Y": 16.39}, "how_its_cells_were_made": "The learned potential PET-MAD-S 1.6 cooled 6 melts of about 100 atoms (starting temperature 4400 to 4500 K) at 98 to 290 K/ps, with its pressure corrected to DFT's, to 45% of their starting temperature, and then to 300 K in a few ps. VASP, in r²SCAN+rVV10 without spin, then relaxed each glass's atoms and volume at 0 K. Springs kept the hot anions from pairing. So fast a quench leaves more disorder than a real glass has, and the composition may really crystallise or unmix.", "cell": "Number 3 of 6. One cell's values scatter about the glass's.", "atoms_in_the_cell": {"Hf": 16, "La": 10, "N": 26, "O": 32, "Y": 16}, "structure": {"method": "A learned potential's quench, last relaxed in r²SCAN+rVV10 by our DFT code.", "cubic_cell_side_angstrom": 11.576, "positions_angstrom": {"Hf": [[0.48, 0.93, 3.74], [4.28, 9.29, 2.74], [7.28, 8.75, 1.49], [2.55, 3.26, 3.72], [8.83, 9.5, 6.73], [4.28, 9.72, 11.23], [2.11, 4.32, 6.7], [9.92, 10.58, 0.72], [7.53, 1.99, 8.24], [10.37, 3.83, 3.75], [9.91, 9.96, 3.66], [4.36, 0.77, 4.27], [3.63, 6.57, 5.12], [10.28, 0.4, 9.58], [7.93, 4.77, 1.75], [6.66, 4.62, 5.0]], "La": [[7.99, 1.34, 4.41], [10.06, 6.59, 0.36], [7.47, 9.89, 9.72], [1.23, 8.91, 1.33], [1.75, 6.4, 10.08], [4.72, 7.13, 8.38], [0.59, 3.01, 9.33], [4.16, 1.82, 9.9], [3.88, 6.19, 1.42], [1.84, 0.71, 0.68]], "N": [[10.88, 5.48, 4.86], [8.14, 4.21, 3.75], [0.76, 11.31, 5.35], [7.49, 6.18, 5.82], [4.41, 0.94, 6.34], [10.37, 1.95, 4.57], [3.94, 5.31, 6.76], [11.33, 11.16, 2.34], [10.88, 8.17, 3.03], [8.1, 6.84, 1.9], [0.48, 0.64, 8.49], [2.77, 2.91, 8.01], [6.0, 0.97, 3.15], [9.19, 11.04, 5.35], [9.41, 2.3, 9.05], [9.58, 7.72, 7.51], [1.28, 6.4, 1.08], [9.27, 10.92, 8.23], [2.96, 7.88, 3.27], [7.14, 2.96, 6.42], [8.9, 0.35, 11.26], [10.09, 4.49, 1.71], [2.61, 1.24, 3.21], [6.3, 10.15, 0.11], [3.18, 10.29, 1.38], [8.49, 10.37, 2.26]], "O": [[8.33, 4.89, 11.16], [5.3, 6.06, 4.14], [0.03, 10.53, 10.98], [6.34, 0.39, 8.64], [1.61, 7.48, 5.59], [11.37, 2.09, 11.48], [5.04, 8.16, 1.06], [7.6, 2.66, 1.27], [0.79, 5.14, 7.92], [6.12, 3.18, 9.1], [6.25, 8.98, 3.22], [5.04, 9.31, 9.26], [4.4, 8.17, 6.17], [3.16, 11.29, 10.33], [11.47, 4.96, 10.63], [4.09, 10.35, 4.51], [6.78, 6.45, 9.03], [1.62, 2.69, 5.53], [4.16, 5.87, 10.4], [2.77, 10.35, 7.39], [5.89, 4.81, 1.12], [1.07, 7.99, 8.57], [8.98, 8.86, 11.55], [5.08, 1.6, 0.35], [2.3, 2.75, 11.04], [4.56, 3.13, 4.44], [3.18, 3.97, 1.94], [2.29, 5.11, 4.58], [6.86, 9.36, 6.97], [2.58, 8.55, 10.8], [0.63, 3.15, 2.93], [8.62, 8.62, 4.79]], "Y": [[6.23, 4.92, 10.49], [2.24, 9.54, 5.41], [4.85, 3.02, 6.83], [0.84, 6.6, 3.55], [8.42, 5.93, 7.73], [0.01, 6.95, 6.95], [1.53, 10.04, 9.25], [0.82, 4.07, 0.91], [6.96, 0.46, 1.08], [5.0, 10.57, 7.33], [9.33, 2.82, 11.42], [6.45, 8.06, 5.14], [5.24, 2.88, 2.01], [10.59, 0.67, 6.5], [2.17, 0.95, 6.89], [9.17, 6.72, 4.02]]}}, "density": {"method": "The volume that VASP's r²SCAN+rVV10 gave after the learned potential's quench.", "known_error": "It was 4% from the measured density (root mean square) in 45 oxide glasses and dense films.", "g_per_cm3": 7.01}, "thermal_conductivity": {"method": "Calculated by the harmonic theory of Allen and Feldman, in r²SCAN+rVV10 without spin, by our plane-wave PAW DFT code. That relaxed the cell's atoms again at its volume, to 0.003 eV/Å, and found its force constants by perturbation theory, at 500 eV and Γ. They were interpolated to 4×4×4 wavevectors, with the long-ranged forces of the Born charges. A mode's diffusivity sums its couplings to the others by the heat flux, and we gave that sum's delta function a Gaussian's standard deviation of 0.93 meV, which is four spacings of the lower half of the modes. The modes have Bose–Einstein statistics, and the structure is frozen at every temperature. Anharmonicity, the long free paths of sound waves, any electrons' heat and a film's interfaces are left out.", "known_error": "It usually reads low, and it failed its check on films. For about 55 bulk oxide glasses at room temperature, it gave a median 0.8 of the measured value, and 0.65 to 1.1 for eight in ten. About a quarter of those were measured as diffusivities, which we multiplied by our own heat capacities. For 19 oxide and nitride films the median was 0.8 too, but that range was 0.5 to 1.6, and it predicted the changes between one laboratory's films no better than assuming none. In–Zn and In–Ga–Zn oxides read 0.45 to 0.75, and no oxide of Hf or Zr could be checked. Other temperatures are nearly unchecked, and the cold values can be much lower still, as Si₃N₄'s was at 100 K.", "at_300_k_w_per_m_k": 0.758, "along_x_y_and_z_at_300_k_w_per_m_k": [0.797, 0.772, 0.705], "by_temperature_w_per_m_k": {"100 K": 0.419, "150 K": 0.555, "200 K": 0.649, "250 K": 0.714, "300 K": 0.758, "400 K": 0.811, "500 K": 0.84, "600 K": 0.857}}, "dielectric_response": {"method": "Perturbation theory in r²SCAN+rVV10 by our DFT code, on a shifted 2×2×2 mesh, with the ions' part from the harmonic modes at Γ. One soft mode can dominate that part in a cell.", "known_error": "These weren't themselves checked against measurements. In 356 oxide cells both constants were a median 2% above those of a method in VASP, whose static constant erred by about 25% against measured oxides. That one was 1.6 to 1.8 times too high for five of nine films with much La or Zr, and only 0.4 to 0.6 of the four highest measured constants, those of Nb₂O₅, SrTa₂O₆, LaLuO₃ and a bismuth borate.", "electronic_dielectric_constant": 5.4, "static_dielectric_constant": 23.8, "mean_born_charges_e": {"Hf": 4.36, "La": 4.09, "N": -3.24, "O": -2.68, "Y": 3.71}}, "notes_on_the_results": {"remarks": ["2 of the 6 melts showed Bragg peaks at first, and ended amorphous only when cooled again, faster."]}, "run_times": ["r²SCAN+rVV10 relaxation, perturbation theory with a field and Allen–Feldman sums in our DFT code (100 atoms): 1,002 s on 16 vCPUs (AMD EPYC)."]}